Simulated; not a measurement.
{"film": "hydrogenated amorphous silicon carbonitride (SiCN:H) with 21% H", "gas": "Ar", "method": "Plane-wave PAW DFT in VASP 6.6.1, at Γ, in fixed periodic cells with one neutral molecule or atom of the gas. The learned potential PET-MAD-S 1.6, with D3, proposed the sites and paths, and chose the optimiser's steps. Any structure here was then relaxed on r²SCAN+rVV10's own forces, with a cutoff of 400 eV and VASP's standard PAW datasets for most non-metals. Those settings also gave the vibrations, and leave multiple bonds such as N₂'s about 1% too long. Energies are single points at those structures, with more accurate datasets and a cutoff of 600 eV, in r²SCAN+rVV10, rev-vdW-DF2, PBE0-D3(BJ) and r²SCAN. The last lacks long-range dispersion, and any of them may prefer another site or path than the first's. Spin is assumed to be absent. Energies have no zero-point or thermal term, unless they say so.", "cells": "The film is modelled by 5 periodic cells, with no surface, which were chosen from 12 for a low energy and a wide gap. Each was built from chosen groups, with no dangling bond, by Wooten, Winer and Weaire's bond switching on our own rough springs, at a chosen 2.35 g/cm³, so its chemistry is assumed, and a deposited film has more defects. The learned potential PET-MAD-S 1.6 then relaxed each, with or without a brief anneal, and kept whichever of 60 or more local disturbances lowered it, and r²SCAN+rVV10 relaxed it to zero stress. Relaxing them broke a few bonds in four of the five, so their gaps may be those of defects. This case tried 5 of them, with their atoms relaxed again in VASP.", "check_against_measurements": "This case has no verdict of its own. r²SCAN+rVV10's medians, with zero-point energy, were compared with measurements by marks that were set beforehand. For He, Ne, H₂, O₂, Ar and N₂ in plain, melt-quenched amorphous SiO₂ they're 0.07 eV from silica glass's heats of solution on average, and five bind too strongly. That passes the mark of 0.1 eV, but is 64% of their mean size, so it shows little more than that they're small. SiO₂ of ordinary density that was built by bond switching does the same.", "known_errors": "These are in r²SCAN+rVV10, with percentages of the values' mean size. A case's cells scatter by 0.12 eV (33%) on average, as a standard deviation, so a median of five is itself rough. In cells of 22 films, nearly all of light elements, eight k-points, relaxing at the final settings, or single points in a second code (our DFT code) each moved the value by at most 0.006 eV (under 2%) on average, as did eight copies of the cell with one molecule, in the learned potential. A harder search from another seed found a site more than 0.05 eV lower in 1 of 30 cells, by 0.38 eV (57% of that one).", "film_alone": {"atoms_in_a_cell": {"Si": 46, "N": 32, "C": 26, "H": 28}, "density_g_per_cm3": 2.45, "median_gap_at_Γ_eV": {"r²SCAN+rVV10": 1.91, "rev-vdW-DF2": 1.65, "PBE0-D3(BJ)": 3.42, "r²SCAN": 1.92}}, "definitions": "A cell's energy of solution is that of moving one molecule or atom from the vacuum to the lowest site found in that cell, and is negative where it binds. The gas has to stay whole, with no new covalent bond, though it may bind to a metal's ion, and H₂O, NH₃, HF and H₂ to any cation. The potential relaxed it from dozens of starts in each cell, and r²SCAN+rVV10 from the lowest few of those. A real film also has rare sites that cells so small lack, which could hold the first of a gas more tightly. The gas's vibrations are harmonic, with the film held. One whose force constant is negative or under 0.05 eV/Å² is listed as soft, and is raised to that wherever it's used. The film's strain energy is that of its atoms as they stand, with the gas taken away, minus the relaxed film's. Two of the film's atoms count as bonded up to 0.33 Å beyond their covalent radii's sum, but not a metal to a metal, Si or Ge, nor two cations that only share an edge. A bond is listed as broken or made only if their distance also changes by more than 0.5 Å.", "cells_with_a_value": 5, "median_energy_of_solution_eV": {"r²SCAN+rVV10": -0.18, "rev-vdW-DF2": -0.24, "PBE0-D3(BJ)": -0.16, "r²SCAN": 0.06}, "methods_with_dispersion_agree": {"on_the_sign": true, "spread_eV": 0.08, "as_a_percent_of_r²SCAN+rVV10's": 44}, "r²SCAN+rVV10's_median_with_the_gas's_zero-point_energy_eV": -0.16, "by_cell": {"cell 1": {"energy_above_the_free_gas_eV": {"r²SCAN+rVV10": 0.1, "rev-vdW-DF2": 0.19, "PBE0-D3(BJ)": 0.11, "r²SCAN": 0.37}, "r²SCAN+rVV10": {"zero-point_energy_above_the_free_gas's_eV": 0.02, "gas's_wavenumbers_per_cm": [90, 140, 160], "nearest_contacts_Å": "Ar···H 2.26, Ar···H 2.39, Ar···H 2.60, Ar···H 2.69, Ar···H 2.71, Ar···H 2.85", "gas's_Bader_charge": -0.02, "from_its_centre_to_the_untouched_film's_nearest_atom_Å": 2.22, "film's_largest_move_Å": "H 0.23", "film's_strain_energy_eV": 0.05, "film's_bonds_changed": "none", "film's_atoms_within_4_Å_of_that_centre": "H -1.23 0.17 1.89; H 2.16 -0.04 -1.01; H -1.80 -1.16 -1.47; H -2.55 -0.83 0.26; H 1.12 2.00 1.45; H 1.98 -0.64 1.94; H -2.61 0.49 -1.22; H 2.32 1.78 -0.83; N 0.28 2.48 1.76; N -1.45 -1.86 -2.12; N -1.98 -0.10 2.51; C 2.87 -0.84 -1.18; N -1.14 -2.96 0.93; C -0.76 0.91 -3.16; Si 0.37 2.33 -2.41; C 1.35 -3.10 -0.66; Si 2.77 -2.14 0.13; C 2.64 -1.51 1.82; N -0.48 3.36 -1.08; Si -0.46 -1.03 -3.39; Si -2.74 -2.25 0.56; C 2.16 2.30 -1.78; Si 2.02 -2.13 -2.15; Si -0.53 3.56 0.65; Si -2.58 1.15 -2.57; Si -0.10 -3.94 -0.04"}}, "cell 2": {"energy_above_the_free_gas_eV": {"r²SCAN+rVV10": -0.17, "rev-vdW-DF2": -0.3, "PBE0-D3(BJ)": -0.12, "r²SCAN": 0.09}, "r²SCAN+rVV10": {"zero-point_energy_above_the_free_gas's_eV": 0.01, "gas's_wavenumbers_per_cm": [50, 70, 110], "nearest_contacts_Å": "Ar···H 2.59, Ar···H 2.63, Ar···H 2.64, Ar···H 2.77, Ar···H 2.89, Ar···H 3.26", "gas's_Bader_charge": -0.02, "from_its_centre_to_the_untouched_film's_nearest_atom_Å": 2.08, "film's_largest_move_Å": "H 1.45", "film's_strain_energy_eV": 0.04, "film's_bonds_changed": {"broken": {"Si–C": 2}, "made": {"Si–C": 1}}, "film's_atoms_within_4_Å_of_that_centre": "H -1.78 0.41 -1.83; H 2.58 0.08 -0.48; H -1.04 2.18 1.07; H 0.13 -2.40 -1.37; H 1.13 2.65 -0.29; H -1.75 0.98 2.56; N -1.32 -1.88 2.61; Si 0.66 -3.45 -0.47; H 0.14 0.21 -3.55; N -2.26 0.41 -2.73; H 1.38 -1.51 -2.97; N -3.37 -1.17 0.64; C 3.63 -0.21 -0.30; C 0.58 3.57 -0.51; H 0.11 3.45 -1.50; Si -0.66 3.59 0.90; C 2.34 -2.98 0.13; C -1.15 0.99 3.48; Si -0.59 -0.79 3.81"}}, "cell 3": {"energy_above_the_free_gas_eV": {"r²SCAN+rVV10": -0.3, "rev-vdW-DF2": -0.28, "PBE0-D3(BJ)": -0.27, "r²SCAN": -0.07}, "r²SCAN+rVV10": {"zero-point_energy_above_the_free_gas's_eV": 0.01, "gas's_wavenumbers_per_cm": [30, 60, 80], "nearest_contacts_Å": "Ar···H 2.57, Ar···H 2.81, Ar···H 2.87, Ar···H 2.97, Ar···H 3.02, Ar···H 3.26", "gas's_Bader_charge": -0.01, "from_its_centre_to_the_untouched_film's_nearest_atom_Å": 2.54, "film's_largest_move_Å": "H 0.04", "film's_strain_energy_eV": 0.0, "film's_bonds_changed": "none", "film's_atoms_within_4_Å_of_that_centre": "H -0.54 -2.45 0.55; H -0.17 2.32 -1.58; H -2.16 1.70 -0.84; H 0.37 -1.38 2.60; H 3.01 -0.19 0.10; H -2.08 -1.27 -2.17; H -3.13 -0.29 -1.12; H -1.55 2.18 2.06; N -0.41 -3.41 0.86; N -0.03 3.50 0.72; H 2.08 -2.68 -1.31; C -2.91 -0.54 -2.16; C -2.81 2.37 -0.27; N -0.29 -1.90 3.19; Si -0.31 2.91 2.33; N 0.87 1.90 3.10; C 0.38 2.96 -2.27; H 1.43 2.62 -2.27; H -2.85 -2.38 1.25; N 2.24 -2.92 1.53"}}, "cell 4": {"energy_above_the_free_gas_eV": {"r²SCAN+rVV10": -0.25, "rev-vdW-DF2": -0.24, "PBE0-D3(BJ)": -0.24, "r²SCAN": -0.01}, "r²SCAN+rVV10": {"zero-point_energy_above_the_free_gas's_eV": 0.01, "gas's_wavenumbers_per_cm": [30, 50, 100], "nearest_contacts_Å": "Ar···H 2.39, Ar···H 2.71, Ar···H 2.81, Ar···H 2.85, Ar···H 2.97, Ar···H 3.04", "gas's_Bader_charge": -0.01, "from_its_centre_to_the_untouched_film's_nearest_atom_Å": 2.35, "film's_largest_move_Å": "H 0.06", "film's_strain_energy_eV": 0.01, "film's_bonds_changed": "none", "film's_atoms_within_4_Å_of_that_centre": "H 1.39 -1.90 0.42; H -0.75 1.26 2.28; H -2.72 0.30 0.64; H -1.08 2.62 -0.32; H -0.31 0.08 -2.95; H 2.53 1.60 0.56; H 1.66 -1.18 -2.44; N 1.94 -2.72 0.18; H 1.88 2.70 -0.66; H 2.15 -1.07 2.50; H -0.66 -3.45 0.62; C -3.43 1.11 0.39; N -1.30 1.33 3.14; H -0.17 2.66 -2.52; C 2.62 2.62 0.14; N -2.75 0.49 -2.58; H 3.15 0.34 2.20; H 0.48 -3.58 -1.38; Si -1.34 0.91 -3.63; N 2.49 -1.76 -2.56"}}, "cell 5": {"energy_above_the_free_gas_eV": {"r²SCAN+rVV10": -0.18, "rev-vdW-DF2": -0.13, "PBE0-D3(BJ)": -0.16, "r²SCAN": 0.06}, "r²SCAN+rVV10": {"zero-point_energy_above_the_free_gas's_eV": 0.01, "gas's_wavenumbers_per_cm": [50, 80, 110], "nearest_contacts_Å": "Ar···H 2.58, Ar···H 2.77, Ar···H 2.83, Ar···H 2.88, Ar···H 2.94, Ar···N 3.29", "gas's_Bader_charge": -0.02, "from_its_centre_to_the_untouched_film's_nearest_atom_Å": 2.52, "film's_largest_move_Å": "H 0.08", "film's_strain_energy_eV": 0.01, "film's_bonds_changed": "none", "film's_atoms_within_4_Å_of_that_centre": "H -0.64 -2.18 1.22; H -1.74 0.17 2.15; H 2.54 -0.15 1.25; H 0.88 -1.25 -2.44; H -1.39 2.57 -0.37; N 1.44 2.30 -1.85; N 0.88 1.62 2.77; N -0.65 0.64 -3.24; C -1.46 -2.90 1.07; H -2.38 -2.30 1.09; C -1.22 2.99 -1.37; N -1.55 0.12 3.16; Si -1.85 1.78 -2.65; Si 0.15 0.29 3.68; Si 0.89 1.58 -3.29; C 3.14 -0.04 2.16; H -1.83 -2.38 -2.42; Si 0.47 3.67 -1.33"}}}, "run_times": ["r²SCAN+rVV10 relaxation and vibrations of the free gas, in VASP (1 atoms): 98 s on 16 vCPUs (Intel Xeon).", "single points in r²SCAN+rVV10, then rev-vdW-DF2, then r²SCAN, then PBE0-D3(BJ), in VASP, 16 runs (1 to 133 atoms): 177 to 1,603 s each on 16 vCPUs (AMD EPYC, Intel Xeon).", "r²SCAN+rVV10 relaxation of the film alone, in VASP, 13 runs (132 atoms): 191 to 643 s each on 16 vCPUs (AMD EPYC, Intel Xeon).", "the search for sites and paths with the learned potential PET-MAD-S 1.6, 5 runs (133 atoms): 1,344 to 4,161 s each on 16 vCPUs (AMD EPYC, Intel Xeon).", "r²SCAN+rVV10 relaxation of the gas at a site, in VASP, 12 runs (133 atoms): 147 to 526 s each on 16 vCPUs (AMD EPYC, Intel Xeon).", "r²SCAN+rVV10 search for the saddle at a top, in VASP, 14 runs (133 atoms): 423 to 1,789 s each on 16 vCPUs (AMD EPYC, Intel Xeon).", "r²SCAN+rVV10 relaxations from both sides of the highest top, in VASP, 5 runs (133 atoms): 1,105 to 1,991 s each on 16 vCPUs (AMD EPYC, Intel Xeon).", "single points in r²SCAN+rVV10, in VASP, 10 runs (132 atoms): 189 to 449 s each on 16 vCPUs (AMD EPYC, Intel Xeon).", "r²SCAN+rVV10 vibrations of the gas in the held film, in VASP, 10 runs (133 atoms): 313 to 1,028 s each on 16 vCPUs (AMD EPYC, Intel Xeon)."]}